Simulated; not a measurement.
{"formula": "CoZrF6", "space_group": "R-3m", "property": "orbital make-up of the electronic states", "method": {"name": "r²SCAN+U (U = 2.3 eV on Co), with Löwdin's projections of the states", "program": "our DFT code", "known_error": "In our tests on eleven compounds of Cr to Ni, VASP's U, which acts on other orbitals than our DFT code's, gave the d states 1 to 9 points more of the valence edge, in one made the lowest empty state another band's, and moved the d states' centre up by up to 0.4 eV and the anion's p down by up to 0.6 in the five where those were compared, while another choice of orbitals often changes a share by 10 to 60% of itself."}, "notes": ["Our DFT code projects the states on free atoms' orbitals, made orthogonal by Löwdin's method, and our own script averages over energy, so counts and shares are approximate.", "A shell's centre is the mean energy of the middle 80% of its filled states, over all its element's atoms, and its marks are the means around their 10% and 90% points. Its count includes its share of the bonds, so a formally empty shell has one too.", "What a shell has below the lowest energy that is counted, as in the 2s bands of N, O and F, is left out, so its count can be short.", "Energies are from the valence-band top, and states are counted down to −12 eV. A shell may have gaps between its marks, so its centre is a mean and needn't be a level. Weight in a distant band can pull a mark far out, and the centre too.", "The U lowers the filled states of the shell that it acts on and raises the empty ones, so these figures depend on its size.", "The shares of the highest filled and the lowest empty state are means over any states that are degenerate with them. Those within 0.3 eV can differ, since a flatter band nearby can outweigh that state.", "The rest of the states lies in shells that aren't named, such as most elements' outer s, or in no orbital, as between the atoms. Most metals' empty p shells aren't projected on, so their neighbours' counts and shares take in part of that weight.", "The remaining notes are on the crystal's structure and ground state.", "In our tests on five chlorides and bromides, the gap in r²SCAN with a U was up to 1.5 eV too narrow. We have tested no fluoride, whose gap may be several eV too narrow.", "r²SCAN+U can choose the wrong magnetic order, or give one to a crystal that really has none.", "With a U, an order of the d orbitals can distort a crystal far more than it really does."], "caution": "The crystal's structure or ground state is in some doubt; see the notes after the results.", "structure": {"cell": {"a": 5.749, "c": 13.852}, "sites": [["Co", "3a", 0, 0, 0], ["Zr", "3b", 0, 0, 0.5], ["F", "18h", 0.165, 0.835, 0.5838]], "relaxed_in": "r²SCAN+U (U = 2.3 eV on Co)", "starting_structure": "a measured one from the Crystallography Open Database"}, "values": {"filled_shells": {"Co 3d": {"electrons_per_atom": 7.1, "centre_eV": -2.01, "lower_mark_eV": -5.3, "upper_mark_eV": 0.0}, "Zr 4d": {"electrons_per_atom": 1.5, "centre_eV": -4.88, "lower_mark_eV": -6.3, "upper_mark_eV": -3.4}, "F 2p": {"electrons_per_atom": 5.6, "centre_eV": -3.93, "lower_mark_eV": -5.7, "upper_mark_eV": -2.7}}, "shares_within_0.3_eV_of_the_valence_band_top_percent": {"Co 3d": 89, "F 2p": 10, "Zr 4d": 1}, "shares_within_0.3_eV_of_the_conduction_band_bottom_percent": {"Co 3d": 91, "Zr 4d": 6, "F 2p": 2, "the rest": 1}, "shares_of_the_highest_filled_state_percent": {"Co 3d": 88, "F 2p": 12}, "shares_of_the_lowest_empty_state_percent": {"Co 3d": 86, "Zr 4d": 12, "F 2p": 1, "the rest": 1}}, "ground_state": {"method": "r²SCAN+U", "program": "our DFT code", "energy_above_hull_meV_per_atom": 23, "magnetic_order": "antiferromagnetic"}, "notes_on_the_results": {"notes": ["The remaining notes are on the crystal's structure and ground state.", "The crystal's relaxation began in space group Fm-3m with 8 atoms in the primitive cell, and didn't keep that symmetry.", "The electrons with a U may settle in several states, and this is the lowest that a search found in this cell."]}, "run_times": {"this_property": ["Our DFT code, r²SCAN+U single point with density of states (16 atoms, 6×6×6 k-mesh, 12×12×12 k-mesh for the density of states, spin-polarised): 2.3 min on 16 vCPUs (AMD EPYC)."]}}